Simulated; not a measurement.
{"formula": "LaAc3Al4O12", "space_group": "R-3m", "property": "refractive index and optical absorption", "method": {"name": "r²SCAN by independent particles, moved to HSE06's gap, without excitons, local fields, phonons or spin–orbit coupling", "program": "dft", "known_error": "In our tests on 54 crystals with direct gaps over 1.2 eV, it missed the refractive index measured below the gap by 3% on average, while Abbe numbers were about a quarter too high, and absorption near the edge was often only half the measured."}, "notes": ["r²SCAN misplaces the f levels of La, so the transitions from or to them are unreliable.", "The remaining notes are on the crystal's structure and ground state.", "The gap in r²SCAN is typically 20 to 30% too narrow, by our tests.", "With spin–orbit coupling a gap in r²SCAN is usually too narrow, so it needn't be nearer the real one than the gap without."], "caution": "Some of these results are doubtful; see the notes after them.", "values": {"refractive_index_at_long_wavelengths": 1.99, "electronic_permittivity": 3.97, "refractive_index_at_589_nm": 2.02, "birefringence_at_long_wavelengths": 0.001, "birefringence_at_589_nm": 0.001, "abbe_number": 54, "onset_of_direct_absorption_at_1_per_μm_eV": 5.84, "onset_above_band_gap_eV": 0.48, "onset_of_direct_absorption_at_10_per_μm_eV": 6.84, "direct_absorption_at_589_nm_per_μm": 0, "efficiency_of_an_ideal_solar_cell_0.5_μm_thick_by_direct_absorption_percent": 0.0}, "structure": {"cell": {"a": 5.437, "c": 26.627}, "sites": [["La", "3a", 0, 0, 0], ["Al", "6c", 0, 0, 0.1246], ["Al", "6c", 0, 0, 0.3746], ["Ac", "3b", 0, 0, 0.5], ["Ac", "6c", 0, 0, 0.2505], ["O", "9d", 0.5, 0, 0.5], ["O", "9e", 0.5, 0, 0], ["O", "18h", 0.1657, 0.8343, 0.0825]], "relaxed_in": "r²SCAN", "starting_structure": "a guess, made by putting other elements into another crystal's structure, and relaxing or resizing it with learned potentials"}, "ground_state": {"method": "r²SCAN", "program": "dft", "energy_above_hull_meV_per_atom": 4, "magnetic_order": "none"}, "notes_on_the_results": {"notes": ["Every transition is moved up by 0.87 eV, which makes the least direct gap 5.36 eV, as in HSE06. That is also its band gap. The calculated cell is nearly 4 copies of a smaller one, whose bands it folds together, so the least direct gap here may be an indirect gap of that smaller cell.", "The transition across r²SCAN's least direct gap, at Γ in this cell's folded zone, is forbidden or nearly so: its Kane energy 2|p|²/m is under 0.01 eV. The first transition at that point whose mean Kane energy is 1 eV or more lies 1.49 eV higher.", "Direct absorption that is under 1 per μm, but can still matter in a thick piece, begins at the least direct gap of 5.36 eV.", "Up to 12 eV, the mean ε₂, smoothed by 0.1 eV, has peaks of 0.64 at 6.2 eV and 7.3 at 10.8 eV.", "Spin–orbit coupling, which is left out, narrows the band gap by 0.16 eV, and may move the onsets by as much.", "The onsets share the error of HSE06's gap. In our tests on crystals other than halides to which it gave 4 to 6 eV, HSE06 missed 14 measured band gaps by 0.4 eV on average, nearly always too narrow, and 28 edges of absorption by as much, either way."]}, "run_times": {"this_property": ["HSE06 single point with band energies (20 atoms, 25 k-points, bands at 5 k-points): 31 s on 16 vCPUs (Intel Xeon).", "r²SCAN single point with independent-particle optics, 2 runs (20 atoms, 108 k-points): 32 s (1 k-point for the optics, 81 empty bands) and 25 min (101 empty bands, k·p interpolation between the k-points) on 4 vCPUs (Intel Xeon).", "Together these used 1.8 vCPU-hours."]}}